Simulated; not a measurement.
{"formula": "Sm4GaSbS9", "space_group": "Aea2", "property": "relaxed structure and ground state", "method": {"name": "BLYP", "program": "our DFT code", "in_general": "The crystal is relaxed with density functional theory in our DFT code, a plane-wave PAW code, using BLYP, a GGA functional, with spin. DFT starts from a learned potential's guess (PET-MAD or PET-OMat) where that lies near the starting structure, and from the starting structure too where the guess goes far. A few collinear magnetic orders are tried wherever a moment survives, and the relaxation keeps the starting symmetry unless such an order lowers it. All this is at 0 K, for perfectly ordered crystals, without zero-point energy, spin–orbit coupling, a Hubbard U or long-range dispersion forces.", "caveats": ["Sm's empty 4f level may really lie below the conduction band, and narrow the gap.", "Holding 4f in the core can leave false steps in formation energy against La and Lu, which keep it in the valence. We haven't measured them in BLYP. A frozen 4f shell overstates the lanthanides' contraction. In our r²SCAN tests against measured cells, insulators' volumes were typically 2% too large with Pr or Nd and 1 to 2% too small with Dy to Tm, against 0.5% too large with Y, La or Lu.", "Our PAW files hold the 4f electrons of Sm in the core, as those of a trivalent ion, so its 4f moments and levels are left out unless a method treats that shell by name."]}, "notes": ["Sm is calculated as trivalent, with its 4f electrons held in the core, so their moment and levels are left out. Its PAW file is pslibrary's, regenerated by Quantum ESPRESSO 7.5's atomic code with an added f projector that was set by agreement with VASP.", "Holding 4f in the core can leave false steps in formation energy against La and Lu, which keep it in the valence. We haven't measured them in BLYP. A frozen 4f shell overstates the lanthanides' contraction. In our r²SCAN tests against measured cells, insulators' volumes were typically 2% too large with Pr or Nd and 1 to 2% too small with Dy to Tm, against 0.5% too large with Y, La or Lu. Sm's empty 4f level may really lie below the conduction band, and narrow the gap."], "values": {"volume_Å3_per_atom": 25.0, "density_g_per_cm3": 4.79, "formation_energy_eV_per_atom": -1.58, "band_gap_eV": 2.12, "least_direct_gap_eV": 2.12, "magnetic_order_without_4f_moments": "none"}, "structure": {"cell": {"a": 13.98, "b": 14.508, "c": 14.793}, "sites": [["Sm", "8b", 0.0961, 0.1696, 0], ["Sm", "8b", 0.1052, 0.11, 0.4573], ["Sm", "8b", 0.1926, 0.1636, 0.721], ["Sm", "8b", 0.1924, 0.3894, 0.4929], ["Ga", "8b", 0.0878, 0.3938, 0.2271], ["Sb", "8b", 0.1166, 0.4238, 0.7702], ["S", "4a", 0, 0, 0.0046], ["S", "4a", 0, 0, 0.6372], ["S", "8b", 0.0182, 0.1889, 0.8163], ["S", "8b", 0.0733, 0.2562, 0.5744], ["S", "8b", 0.0837, 0.0923, 0.2636], ["S", "8b", 0.0998, 0.4109, 0.9383], ["S", "8b", 0.1851, 0.3006, 0.1343], ["S", "8b", 0.1967, 0.4809, 0.3142], ["S", "8b", 0.2462, 0.2297, 0.3904], ["S", "8b", 0.2438, 0.0583, 0.0713]], "relaxed_in": "BLYP", "starting_structure": "a measured one from the Crystallography Open Database", "before_relaxation": {"space_group": "Aea2", "cell": {"a": 13.64, "b": 13.983, "c": 14.166}, "sites": [["Sm", "8b", 0.101, 0.1722, 0], ["Sm", "8b", 0.1038, 0.1119, 0.4441], ["Sm", "8b", 0.1811, 0.1655, 0.7157], ["Sm", "8b", 0.1855, 0.391, 0.4881], ["Ga", "8b", 0.0925, 0.395, 0.2263], ["Sb", "8b", 0.1131, 0.421, 0.7585], ["S", "4a", 0, 0, 0.0058], ["S", "4a", 0, 0, 0.6374], ["S", "8b", 0.0054, 0.195, 0.8206], ["S", "8b", 0.068, 0.2527, 0.5737], ["S", "8b", 0.0819, 0.0933, 0.2454], ["S", "8b", 0.0998, 0.4109, 0.9306], ["S", "8b", 0.1901, 0.3033, 0.1315], ["S", "8b", 0.1982, 0.4878, 0.3125], ["S", "8b", 0.2464, 0.2344, 0.3826], ["S", "8b", 0.2498, 0.0571, 0.0682]]}}, "measured": ["Measured at an unlisted temperature: a = 13.640 Å, b = 13.983 Å and c = 14.166 Å (Chen et al., Journal of the American Chemical Society, 2011; COD 4105840). The relaxed volume is 11.1% larger. In the measured cell, the relaxed fractional coordinates put every atom within 0.24 Å of its measured place."], "notes_on_the_results": {"notes": ["Relaxed Sm₄GaSbS₉: space group Aea2, 60 atoms in the primitive cell, 25.00 Å³ per atom, 4.79 g/cm³", "Neighbours: Sm1 has 7 S (6 at 2.80 to 3.02 and 1 at 3.62 Å) [2 more S at 4.06 to 4.13 Å]. Sm2 has 7 S (6 at 2.77 to 2.90 and 1 at 3.43 Å) [2 more S at 3.96 to 3.98 Å]. Sm3 has 8 S (7 at 2.82 to 3.35 and 1 at 3.80 Å). Sm4 has 7 S at 2.80 to 3.14 Å. Ga has 4 S (1 at 2.32, 2 at 2.36 and 1 at 2.38 Å) [GaS₄ tetrahedron, angles 105 to 114°]. Sb has 4 S (1 at 2.49, 1 at 2.50 and 2 at 2.81 Å, the nearest two 95° apart) [SbS₄, all to one side, with angles of 83 to 163°]. S1 has 4 Sm (2 at 2.80 and 2 at 3.14 Å). S2 has 2 Ga at 2.38 Å (112° apart) and 4 Sm (2 at 3.43 and 2 at 3.80 Å). S3 has 1 Ga at 2.32 Å and 2 Sm at 2.84 and 2.94 Å. S4 has 4 Sm (1 at 2.77, 2 at 2.82 and 1 at 3.05 Å). S5 has 2 Sb at 2.49 and 2.81 Å and 2 Sm at 2.89 and 3.35 Å. S6 has 1 Sb at 2.50 Å and 4 Sm (2 at 2.90, 1 at 3.03 and 1 at 3.62 Å). S7 has 1 Ga at 2.36 Å and 3 Sm (1 at 2.92, 1 at 2.99 and 1 at 3.02 Å). S8 has 1 Ga at 2.36 Å, 1 Sb at 2.81 Å and 2 Sm at 2.96 and 2.99 Å. S9 and S10 have 4 Sm at 2.80 to 2.87 Å. The shortest Sm–Sb distance is 3.87 Å, Sb–Sb 3.94 Å and Ga–Ga 3.94 Å.", "Formation energy: −1.580 eV per atom, from rhombohedral Sm (space group R-3m), α-Ga (space group Cmce), rhombohedral Sb (space group R-3m) and orthorhombic S₈ (space group Fddd).", "Magnetism: no moments survive from a start with parallel spins. Sm's 4f moment is left out, since its 4f electrons are held in the core.", "Band gap (BLYP): 2.12 eV, direct, at the zone-boundary point k = (0, 0, 1). Here k is in the reciprocal axes of the conventional cell."]}, "run_times": {"this_calculation": ["The learned potential PET-OMat, first guess at the structure, which DFT may not use (60 atoms): 10 s on 4 vCPUs (AMD EPYC).", "Our DFT code, BLYP single point, 2 runs (60 atoms): 78 s (8 k-points, spin-polarised) and 2.4 min (32 k-points) on 16 vCPUs (Intel Xeon).", "Our DFT code, BLYP relaxation (60 atoms, 8 k-points, 12 steps): 4.1 min on 16 vCPUs (AMD EPYC).", "Our DFT code, BLYP single point with band energies, 2 runs (60 atoms, 8 k-points): 88 s (bands at 4 k-points) and 3.1 min (bands at 12 k-points) on 16 vCPUs (Intel Xeon).", "Together these used 3.3 vCPU-hours."]}}